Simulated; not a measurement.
{"formula": "Fe2Pt3Cu2", "space_group": "Cmmm", "property": "magnetic moments under pressure", "method": {"name": "r²SCAN, from cells of slightly less and more volume with the shape and atoms relaxed, at 0 K", "program": "dft", "known_error": "In our tests of r²SCAN on three strongly magnetic metals, the net moment's fall with pressure was within 12% of the measured one in two of them, but three times too small in YFe₂, and in 29 crystals whose d ln m/d ln V was 1 or more, another meta-GGA found no magnetic order in half, and typically differed by a factor of two in the rest."}, "notes": ["The values leave out spin–orbit coupling.", "The remaining notes are on the crystal's structure and ground state.", "r²SCAN puts the magnetic metals Cr, Fe and Co too low in energy beside many of their compounds, so one that has been made can seem unstable, most of all where that element is among its competing phases.", "r²SCAN can give a metal moments that are too large, or that the real one lacks, and can choose the wrong order."], "caution": "Some of these results are doubtful; see the notes after them.", "values": {"log_moment_slope_with_log_volume": null, "hydrostatic_bulk_modulus_GPa": null}, "structure": {"cell": {"a": 3.883, "b": 17.946, "c": 2.715}, "sites": [["Fe", "4i", 0, 0.0726, 0], ["Pt", "2c", 0.5, 0, 0.5], ["Pt", "4j", 0, 0.3495, 0.5], ["Cu", "4i", 0, 0.2138, 0]], "relaxed_in": "r²SCAN", "starting_structure": "a calculated one from the Alexandria database"}, "ground_state": {"method": "r²SCAN", "program": "dft", "energy_above_hull_meV_per_atom": 90, "magnetic_order": "ferromagnetic"}, "notes_on_the_results": {"notes": ["Under pressure the cell's shape doesn't follow smoothly, so the numbers that follow may be far off, and don't count as results. With 2% less and more volume (steps of 0.02 in ln V), and the shape and atoms relaxed, in the same magnetic order, the pressure changes by +4.34 and −3.93 GPa, which is a bulk modulus of 207 GPa. Each 1% of volume changes a by 0.34%, b by 0.30% and c by 0.36%. The integral of the spin density's size, which is 1.15 μB per atom, changes by −0.68% when squeezed and by +0.57% when stretched, so d ln m/d ln V is 0.31. The net moment changes by −0.043 and +0.034 μB per formula unit.", "Its elastic constants didn't settle whether the structure is mechanically stable, and these results are for it with its symmetry kept."]}, "run_times": {"this_property": ["r²SCAN relaxation in a fixed cell, 8 runs (7 atoms, 900 k-points, spin-polarised): from 28 s (2 steps) to 69 s (5 steps) on 16 vCPUs (Intel Xeon), summing to 6.0 min."]}}